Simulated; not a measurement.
{"series": "Liners between NiSi(010) and W(110)", "what_changes": "the liner, which is one sheet, a film of about 1 nm, or a few such films", "about": "These values are gathered from the members' own records, and the series may have further members that aren't given here. A pair of members is compared in the methods that have both. The methods disagree on it if two put it in opposite orders, each by more than any stated margin, and it's otherwise too close to tell if one is within that margin. Signs are counted likewise. A percentage is null where the mean size is within the margin. Agreement between methods doesn't show that they're right.", "quantities": [{"quantity": "the specific resistance at 300 K, in fΩ m²", "methods_and_checks": ["Landauer transmission at zero bias between perfect leads, by plane-wave DFT, with every method on one structure. The value is 1/G − (1/G₁ + 1/G₂)/2, where G₁ and G₂ are the ballistic conductances of the two leads alone. This method missed its lab check. On sharp joins of 27 pairs of elemental metals, the main method differed from the resistances measured in cold, mostly sputtered multilayers by a factor of 1.8 on average, with 16 too high, and several off by over threefold. A magnet counted by a quarter of the sum of its two spins' resistances. Without the 4 pairs that mix most in those samples the mean factor was 1.6. Where two pairs' measurements differ by over 75%, it ordered them rightly 83% of the time. Through a layer of h-BN it was many orders of magnitude under the one measurement, whose transferred sheet may not have been in clean contact. We found no usable measurement for a conducting liner, a residue or a compound's join."], "members": [{"member": "4 atomic planes of Ta(110)", "note": "3:11:12 cells of NiSi:Ta:W, with their closest rows 7° and 29° apart and strains of up to 0.9%. Other forms, in r²SCAN: 3.26 (0.01 J/m² higher).", "r²SCAN": 3.39, "PBEsol": 3.16, "LAK": 3.66, "PBEsol+SOC": 3.37}, {"member": "4 atomic planes of Ti(0001)", "note": "3:12:13 cells of NiSi:Ti:W, with their closest rows 13° and 0° apart and strains of up to 2.9%. The given form has 4 atoms added to the lower NiSi's perfect face. That takes diffusion, so a real interface needn't reach it. r²SCAN's resistance is with spin, and with moments of up to 0.3 μB at or near the film. Without spin the same structure has 6.48 fΩ m² (2% more). PBEsol and LDA lost those moments, which may be an artefact of r²SCAN, so the value without spin is the one to compare across methods. In PBEsol and LDA: some or all of the moments that the run started with faded. The largest moment between the leads is 0.3 μB in r²SCAN, 0.0 μB in PBEsol and 0.0 μB in LDA.", "r²SCAN": 6.38, "PBEsol": 5.34, "LDA": 5.04}, {"member": "7 atomic planes of N-terminated TiN(111)", "note": "4:15:16 cells of NiSi:TiN:W, with their closest rows of metal or Si atoms 0° apart and strains of up to 4.1%. In r²SCAN, PBEsol and LAK: a crystal's potential in the slab strays from its bulk's by over 0.15 eV somewhere, so the slab may be too short. Other forms, in r²SCAN: 6.4 (0.02 J/m² higher).", "r²SCAN": 7.32, "PBEsol": 6.67, "LAK": 7.76}], "agreement": {"margin": 0.02, "all methods": {"on_each_member's_sign": {"agree": 3, "disagree": 0}, "on_each_pair's_order": {"agree": 3, "disagree": 0}}, "PBEsol against r²SCAN": {"on_each_member's_sign": {"agree": 3, "disagree": 0}, "on_each_pair's_order": {"agree": 3, "disagree": 0}, "mean_difference": -0.64, "mean_absolute_difference_as_percent_of_the_mean_size": 11.2, "mean_absolute_difference_in_changes_between_members_as_percent_of_their_mean_size": 20.6}, "LAK against r²SCAN": {"on_each_member's_sign": {"agree": 2, "disagree": 0}, "on_each_pair's_order": {"agree": 1, "disagree": 0}, "mean_difference": 0.355, "mean_absolute_difference_as_percent_of_the_mean_size": 6.6, "mean_absolute_difference_in_changes_between_members_as_percent_of_their_mean_size": 4.3}}}, {"quantity": "the work of adhesion (the least, where several interfaces were parted), in J/m²", "methods_and_checks": ["Plane-wave DFT, at 0 K, with the other methods as single points. Works of adhesion missed our lab check, on 12 similar pairs, nearly all with Cu. Clean cells at 0 K differed from the measurements, most of which were made hot, by 99% of their size on average (10 too high)."], "members": [{"member": "4 atomic planes of Ta(110)", "note": "3:11:12 cells of NiSi:Ta:W, with their closest rows 7° and 29° apart and strains of up to 0.9%.", "r²SCAN": 4.19, "PBEsol": 4.31, "RPBE": 3.52}, {"member": "4 atomic planes of Ti(0001)", "note": "3:12:13 cells of NiSi:Ti:W, with their closest rows 13° and 0° apart and strains of up to 2.9%. The given form has 4 atoms added to the lower NiSi's perfect face. That takes diffusion, so a real interface needn't reach it. ", "r²SCAN": 4.16, "PBEsol": 4.46, "RPBE": 3.59}, {"member": "7 atomic planes of N-terminated TiN(111)", "note": "4:15:16 cells of NiSi:TiN:W, with their closest rows of metal or Si atoms 0° apart and strains of up to 4.1%.", "r²SCAN": 2.6, "PBEsol": 3.0, "RPBE": 1.84}], "agreement": {"margin": 0.05, "all methods": {"on_each_member's_sign": {"agree": 3, "disagree": 0}, "on_each_pair's_order": {"agree": 2, "disagree": 0, "too_close_to_tell": 1}}, "PBEsol against r²SCAN": {"on_each_member's_sign": {"agree": 3, "disagree": 0}, "on_each_pair's_order": {"agree": 2, "disagree": 0, "too_close_to_tell": 1}, "mean_difference": 0.273, "mean_absolute_difference_as_percent_of_the_mean_size": 7.5, "mean_absolute_difference_in_changes_between_members_as_percent_of_their_mean_size": 17.6}, "RPBE against r²SCAN": {"on_each_member's_sign": {"agree": 3, "disagree": 0}, "on_each_pair's_order": {"agree": 2, "disagree": 0, "too_close_to_tell": 1}, "mean_difference": -0.667, "mean_absolute_difference_as_percent_of_the_mean_size": 18.3, "mean_absolute_difference_in_changes_between_members_as_percent_of_their_mean_size": 11.9}}}]}